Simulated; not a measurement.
{"formula": "LiAg2Br2Cl", "space_group": "Cmc2_1", "property": "spin–orbit splittings at the band edges", "method": {"name": "r²SCAN with spin–orbit coupling", "program": "dft", "known_error": "In our tests on 11 semiconductors with no atom heavier than tellurium, r²SCAN's split-off energies were typically 5% under the measured ones (in Carrier and Wei, arXiv:cond-mat/0403409), while its gaps are usually too narrow, and its spin splittings have had only one test against measurement (Sakano et al., arXiv:1205.3005)."}, "notes": ["The bands, and so the gap, were made self-consistent with spin–orbit coupling, with no atom moved.", "Coordinates of k are in the reciprocal axes of the conventional cell.", "The remaining notes are on the crystal's structure and ground state.", "r²SCAN+rVV10 puts Cu's and Ag's filled d levels too high, so such a compound's gap is typically 1 to 2 eV too narrow, and can close."], "values": {"r²SCAN_gap_without_the_coupling_eV": 2.51, "r²SCAN_gap_with_the_coupling_eV": 2.47, "valence_top_at": "near k = (0.02, 0.02, 0)", "conduction_bottom_at": "Γ", "valence_spin_splitting_meV": 5, "valence_spin_splitting_coefficient_α_eV_Å": 0.16, "conduction_spin_splitting_meV": 0, "conduction_spin_splitting_coefficient_α_eV_Å": "under 0.05"}, "structure": {"cell": {"a": 12.759, "b": 7.376, "c": 6.665}, "sites": [["Li", "4a", 0, 0.1474, 0], ["Ag", "8b", 0.1568, 0.3259, 0.4715], ["Br", "8b", 0.1563, 0.3211, 0.8798], ["Cl", "4a", 0, 0.1366, 0.3485]], "relaxed_in": "r²SCAN+rVV10", "starting_structure": "a calculated one from the Alexandria database"}, "ground_state": {"method": "r²SCAN+rVV10", "program": "dft", "energy_above_hull_meV_per_atom": 81, "magnetic_order": "none"}, "notes_on_the_results": {"notes": ["Without the coupling, neither edge is a threefold level that lies clear of the other bands, so no split-off energy is given.", "Spins at the valence edge: the band's two branches lie 5.2 meV apart. The edge lies 0.020 Å⁻¹ from Γ, where time reversal makes them meet, and 1.2 meV higher than the band there. Near Γ they part by 2αk, with a linear coefficient α of 0.16 eV Å along [1 0 0], 0.11 along [0 1 0], and next to nothing at right angles to both. The spins circle round the point at right angles to k, in Rashba's pattern. Their component along any one axis makes up at most 70% of their squared length, with each direction of k weighted by its splitting squared. Rashba's pattern makes up 96% of the spins' squared length, with the same weights.", "Spins at the conduction edge: the band's two branches lie within 1 meV of each other. Near Γ they have no splitting that is linear in k, or one with a coefficient under 0.05 eV Å. The fit gives about 0.026, which is too small to be resolved here."]}, "run_times": {"this_property": ["r²SCAN single point, 2 runs (12 atoms): 17 s (36 k-points) and 34 s (120 k-points) on 4 vCPUs (Intel Xeon).", "r²SCAN single point with band energies, 2 runs (12 atoms, 36 k-points): 21 s (bands at 4 k-points) and 44 s (bands at 55 k-points) on 4 vCPUs (Intel Xeon).", "r²SCAN+SOC single point with band energies (12 atoms, 36 k-points, with a search for the band edges over many further k-points): 67 s on 16 vCPUs (Intel Xeon).", "Together these used 26 vCPU-minutes."]}}